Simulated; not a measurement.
{"formula": "Ag2ZnIn2S5", "space_group": "Cm", "property": "point defect", "of": {"defect": "Al on Zn's site"}, "method": {"name": "DD-RSH-CAM supercell at one k-point, with the atoms held where r²SCAN left them after a search in PBEsol, and corrected for its size", "program": "VASP 6.6.1, with our DFT code for the band gap and the permittivities, and pydefect 0.10.1 for the correction", "known_error": "Seventeen donors' levels were 0.19 eV from measured ones on average, but the six deeper than 0.1 eV were 0.4 off and the worst 1.7."}, "notes": ["Charges from +1 to −1 were calculated, in a supercell of 50 atoms whose images lie 9.9 Å apart. There, at one mean-value k-point, away from Γ, VASP relaxed eleven defect structures with PBEsol, and then, with r²SCAN, the best at each charge that the defect held. A relaxation stops, often at its first step in the second functional, once it is predicted to gain under 4 meV more in the first or 8 meV in the second, and that gain is counted. One that runs out of steps may have up to 50 meV left. The size correction (after Kumagai and Oba) uses a static permittivity of 9.2 to 10.2 by axis.", "Only the nearest neighbours are listed, so longer bonds may be left out.", "A shallow level's depth isn't the hybrid's own, since the model takes its mass and permittivity from the study in r²SCAN.", "The remaining notes are on the crystal's structure and ground state.", "r²SCAN puts Cu's and Ag's filled d levels too high, so such a compound's gap is typically 0.6 to 1.1 eV too narrow, and can close."], "structure": {"cell": {"a": 20.972, "b": 3.984, "c": 5.849, "beta": 106.12}, "sites": [["Ag", "2a", 0, 0, 0], ["Ag", "2a", 0.2118, 0, 0.206], ["Zn", "2a", 0.4117, 0, 0.4127], ["In", "2a", 0.6032, 0, 0.6118], ["In", "2a", 0.8092, 0, 0.8003], ["S", "2a", 0.1066, 0, 0.8678], ["S", "2a", 0.3167, 0, 0.067], ["S", "2a", 0.5033, 0, 0.2746], ["S", "2a", 0.7061, 0, 0.4747], ["S", "2a", 0.903, 0, 0.6209]], "relaxed_in": "r²SCAN", "starting_structure": "a calculated one, made by putting other elements into a structure from the Materials Project or the Crystallography Open Database and relaxing it with the learned potential PET-OMat"}, "values": {"host_band_gap_eV": 1.7, "stable_charges": [1, 0], "transition_levels": [{"charges": "+1/0", "above_valence_band_eV": 1.68, "below_conduction_band_eV": 0.02, "kind": "shallow donor"}]}, "ground_state": {"method": "r²SCAN", "program": "our DFT code", "energy_above_hull_meV_per_atom": 21, "magnetic_order": "none"}, "notes_on_the_results": {"notes": ["VASP then ran DD-RSH-CAM on three of the defect's structures and on the perfect cell, with the atoms held. Those are the states that were stable in r²SCAN or might become so, and the hybrid hasn't tested any other charge. The valence-band top is the perfect cell's highest level, moved by r²SCAN's step from its k-point to the true top, and the gap of 1.7 eV is DD-RSH-CAM's by our DFT code. DD-RSH-CAM's share of exact exchange falls from 100% at short range to 15% at long range, which is the inverse of the crystal's electronic permittivity, and is half way between at 0.4 Å.", "As the Fermi level rises through the gap, the defect's charge goes from +1 to 0. (+1/0) is shallow: no deeper state of its electron was found, and a hydrogen-like model with a calculated band mass of 0.16 free-electron masses binds it by roughly 0.023 eV. No negative state was found to be stable in the gap (though the crossing (+1/−1) lies only 0.44 eV inside the conduction band).", "Counting from the valence-band top, the study from r²SCAN's energies, in HSE06's gap of 1.2 eV, has (+1/0) shallow, about 0.023 eV from the conduction-band bottom by a hydrogen-like model.", "At a charge of +1, it has 4 S at 2.22 to 2.32 Å, where Zn had 4 S at 2.28 to 2.41 Å.", "At a charge of −1 the extra electrons spread widely from each of the search's usual starting structures that settled in PBEsol, whose conduction band lies too low. So four distorted starting structures were relaxed again at a k-point where that band lies 0.42 eV higher. The lowest structure that kept those electrons localised was relaxed in r²SCAN at the usual k-point, and kept them there too."]}, "run_times": {"this_property": ["Our DFT code, r²SCAN DFPT permittivity and Born charges with their ground state (10 atoms, 160 k-points, further k-points of its own for the field's response): 94 s on 16 vCPUs (AMD EPYC).", "Our DFT code, RPA@r²SCAN dielectric matrix at one q-point with its ground state (10 atoms, 6 k-points, 979 empty bands, 150 eV screening cutoff): 42 s on 16 vCPUs (AMD EPYC).", "Our DFT code, DD-RSH-CAM single point (10 atoms, 100 k-points): 3.1 min on 16 vCPUs (AMD EPYC).", "Our DFT code, r²SCAN single point (10 atoms, 40 k-points): 11 s on 4 vCPUs (Intel Xeon Platinum 8259CL).", "Our DFT code, HSE06 single point (10 atoms, 100 k-points): 4.2 min on 16 vCPUs (AMD EPYC).", "Our DFT code, r²SCAN single point with band energies (10 atoms, 100 k-points, bands at 4 k-points): 17 s on 4 vCPUs (AMD EPYC).", "Our DFT code, r²SCAN DFPT Γ-point phonons, permittivity and Born charges with their ground state (10 atoms, 160 k-points, further k-points of its own for the field's response): 12 min on 4 vCPUs (Intel Xeon Platinum 8124M).", "pydefect, finite-size charge corrections, 17 runs: 2 to 3 s each on 4 vCPUs, summing to 47 s.", "Its runs, timed or not, include those on the perfect crystal, and the semilocal search for the defect's structures."]}}